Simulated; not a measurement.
{"material": "NiAl(110) on BaO-ended BaSnO₃(001) (cubic perovskite structure)", "family": "metal films on ceramics with which they would react", "design": {"metal": "NiAl(110)", "substrate": "BaSnO3(001):BaO"}, "interface": "NiAl(110) on BaO-ended BaSnO₃(001) (cubic perovskite structure)", "metal_structure": "caesium chloride", "model": "A clean film on a clean face, at 0 K. It is strained to a common cell with at least six of its atoms to a layer, and never to a smaller one or a multiple of that, even where the two lattices match, so it usually meets the face at many different sites. The work of adhesion is the work to part them, or twice the metal's surface energy if that is less. The contact angle follows from it by the Young–Dupré equation.", "method": "r²SCAN+rVV10 with PAW at 450 eV, in the DFT code. The learned potential PET-MAD searched for the face's reconstruction and the film's placing, and DFT relaxed the lowest that it found, with the ceramic's lower half held and the film's outer layers rigid. There is no dipole correction. Each material's crystal and surface energy, and an insulator's band edges, were calculated once beforehand, and aren't among this design's timed runs.", "check_against_measurements": {"summary": "This method failed its check. On 45 pairs that would react, changes in the work of adhesion were 1.3 J/m² from those of liquid drops, mostly read at second hand, where 0.45 was allowed and predicting none gives 0.94. Under half of the large changes had the right sign. The drops' works were divided by 0.78, for temperature. A real drop lies on the products of its reaction, while this film lies on the unreacted crystal. The angle was not scored, and the height and any barrier are unchecked.", "properties": {}}, "warnings": ["A barrier below about 1 eV may be no barrier at all, since r²SCAN's Fermi level stops near its own conduction edge, which lies up to 0.8 eV below HSE06's.", "The film is perfectly ordered, and none of its elements is let gather at a face. Its contact angle is only formal."], "caution": "Some of these results are doubtful; see the notes after them.", "work_of_adhesion_J_per_m2": 0.86, "work_to_part_J_per_m2": 0.86, "work_to_part_before_sides_relax_J_per_m2": 1.66, "work_to_part_by_PET_MAD_J_per_m2": 0.65, "given_back_as_sides_relax_J_per_m2": {"film": 0.54, "ceramic": 0.26}, "contact_angle_degrees": 125, "metal_surface_energy_J_per_m2": 2.0, "ceramic_surface_energy_mean_of_both_faces_J_per_m2": 1.4, "first_layer_above_highest_ceramic_atom_angstrom": 2.73, "first_layer_to_nearest_ceramic_atom": {"Al–Ba": {"least_angstrom": 3.29, "mean_angstrom": 3.45, "film_atoms": 6, "film_atoms_near_the_least": 6, "near_means_within_angstrom": 0.35}, "Al–O": {"least_angstrom": 1.82, "mean_angstrom": 3.13, "film_atoms": 6, "film_atoms_near_the_least": 2, "near_means_within_angstrom": 0.35}, "Al–Sn": {"least_angstrom": 4.12, "mean_angstrom": 5.1, "film_atoms": 6, "film_atoms_near_the_least": 2, "near_means_within_angstrom": 0.35}, "Ni–Ba": {"least_angstrom": 3.62, "mean_angstrom": 3.73, "film_atoms": 6, "film_atoms_near_the_least": 6, "near_means_within_angstrom": 0.35}, "Ni–O": {"least_angstrom": 3.65, "mean_angstrom": 3.68, "film_atoms": 6, "film_atoms_near_the_least": 6, "near_means_within_angstrom": 0.35}, "Ni–Sn": {"least_angstrom": 5.53, "mean_angstrom": 5.57, "film_atoms": 6, "film_atoms_near_the_least": 6, "near_means_within_angstrom": 0.35}}, "in_the_top_angstrom_of_a_cell_of_the_bare_face": "1 O and 1 Ba", "area_angstrom2": 67.8, "film_principal_strains": [0.0192, -0.0391], "angle_as_laid_between_film_shortest_in_plane_bond_and_face_shortest_repeat_degrees": 8.1, "k_mesh": [4, 2, 1], "electron_barrier_with_HSE06_edges_eV": -0.19, "ceramic_HSE06_gap_on_its_mesh_eV": 2.64, "barrier_range_over_the_middle_atoms_eV": 0.89, "barrier_definition": "The bulk's HSE06 conduction edge, lined up on the electrostatic potential at the slab's middle atoms, less the slab's r²SCAN+rVV10 Fermi level. The range is the span of those atoms' line-ups. That span is between single sites of a thin, relaxed slab, and isn't the mean's error. In 173 test designs the innermost atoms alone moved the mean by at most about 0.25 eV.", "bulk_HSE06_and_r2SCAN_edges_seconds_on_16_CPUs": 5, "crystals": ["NiAl is indexed in Pm-3m, with a = 2.857 Å, as DFT relaxed it. It started from the Crystallography Open Database's entry 9008802, which PET-MAD relaxed first."], "structure_relaxed_by_PET_MAD": {"cell_angstrom": [[4.118, 4.118, 0.0], [-8.237, 8.237, 0.0], [0.0, 0.0, 26.464]], "elements": ["Ba", "Ba", "Ba", "Ba", "O", "O", "O", "O", "Sn", "Sn", "Sn", "Sn", "O", "O", "O", "O", "O", "O", "O", "O", "Ba", "Ba", "Ba", "Ba", "O", "O", "O", "O", "Sn", "Sn", "Sn", "Sn", "O", "O", "O", "O", "O", "O", "O", "O", "Al", "Al", "Al", "Al", "Al", "Al", "Ni", "Ni", "Ni", "Ni", "Ni", "Ni", "Al", "Al", "Al", "Al", "Al", "Al", "Ni", "Ni", "Ni", "Ni", "Ni", "Ni", "Al", "Al", "Al", "Al", "Al", "Al", "Ni", "Ni", "Ni", "Ni", "Ni", "Ni", "Al", "Al", "Al", "Al", "Al", "Al", "Ni", "Ni", "Ni", "Ni", "Ni", "Ni"], "positions_angstrom": [[-4.043, 4.034, 11.555], [-4.001, 8.13, 11.626], [-0.108, 0.119, 11.626], [-0.086, 4.195, 11.555], [2.056, 6.182, 11.599], [-2.054, 6.175, 11.599], [-1.914, 10.174, 12.04], [-6.3, 10.441, 12.038], [-2.063, 2.064, 9.585], [-2.055, 6.174, 9.585], [-6.174, 6.182, 9.61], [2.063, 2.062, 9.609], [0.0, 6.175, 9.548], [-4.157, 6.206, 9.646], [-4.114, 10.299, 9.826], [0.045, 2.037, 9.651], [-2.06, 4.118, 9.548], [-2.078, 8.281, 9.652], [-6.171, 8.241, 9.827], [2.09, 4.079, 9.647], [-4.118, 4.118, 7.528], [-4.118, 8.237, 7.528], [0.0, 0.0, 7.528], [-0.0, 4.118, 7.528], [-2.059, 2.059, 7.528], [-2.059, 6.178, 7.528], [-6.178, 6.178, 7.528], [2.059, 2.059, 7.528], [2.059, 6.177, 5.517], [-2.059, 6.177, 5.517], [-2.059, 10.295, 5.517], [-6.177, 10.295, 5.517], [0.0, 6.177, 5.5], [-4.118, 6.177, 5.5], [-4.118, 10.296, 5.5], [0.0, 2.059, 5.5], [-2.059, 4.118, 5.5], [-2.059, 8.236, 5.5], [-6.177, 8.236, 5.5], [2.06, 4.118, 5.5], [-4.401, 12.738, 14.956], [-1.84, 10.12, 13.813], [-7.099, 15.441, 14.867], [-2.232, 14.631, 13.812], [0.388, 12.067, 14.957], [-5.145, 17.606, 14.868], [-4.615, 15.17, 14.955], [-2.008, 12.384, 14.96], [0.593, 9.631, 14.95], [-6.837, 12.945, 14.95], [-4.089, 10.341, 14.961], [-1.299, 7.737, 14.954], [-5.782, 14.111, 16.884], [-3.027, 11.353, 16.903], [-0.307, 8.639, 16.918], [-3.712, 16.163, 16.918], [-0.998, 13.442, 16.905], [1.761, 10.687, 16.884], [-3.376, 13.767, 16.981], [-0.645, 11.032, 16.98], [-6.126, 16.518, 16.956], [-5.437, 11.705, 16.98], [-2.702, 8.974, 16.981], [-8.188, 14.461, 16.956], [-4.411, 12.741, 18.944], [-1.666, 9.996, 18.944], [-7.157, 15.487, 18.944], [-2.352, 14.801, 18.944], [0.393, 12.055, 18.944], [-5.098, 17.546, 18.944], [-4.755, 15.144, 18.944], [-2.009, 12.398, 18.944], [0.736, 9.653, 18.944], [-6.814, 13.085, 18.944], [-4.068, 10.339, 18.944], [-1.323, 7.594, 18.944], [-5.784, 14.114, 20.964], [-3.039, 11.369, 20.964], [-0.293, 8.623, 20.964], [-3.725, 16.173, 20.964], [-0.98, 13.428, 20.964], [1.766, 10.682, 20.964], [-3.382, 13.771, 20.964], [-0.636, 11.026, 20.964], [-6.127, 16.516, 20.964], [-5.441, 11.712, 20.964], [-2.695, 8.966, 20.964], [-8.187, 14.457, 20.964]]}, "structure_relaxed_by_DFT": {"cell_angstrom": [[4.118, 4.118, 0.0], [-8.237, 8.237, 0.0], [0.0, 0.0, 26.464]], "elements": ["Ba", "Ba", "Ba", "Ba", "O", "O", "O", "O", "Sn", "Sn", "Sn", "Sn", "O", "O", "O", "O", "O", "O", "O", "O", "Ba", "Ba", "Ba", "Ba", "O", "O", "O", "O", "Sn", "Sn", "Sn", "Sn", "O", "O", "O", "O", "O", "O", "O", "O", "Al", "Al", "Al", "Al", "Al", "Al", "Ni", "Ni", "Ni", "Ni", "Ni", "Ni", "Al", "Al", "Al", "Al", "Al", "Al", "Ni", "Ni", "Ni", "Ni", "Ni", "Ni", "Al", "Al", "Al", "Al", "Al", "Al", "Ni", "Ni", "Ni", "Ni", "Ni", "Ni", "Al", "Al", "Al", "Al", "Al", "Al", "Ni", "Ni", "Ni", "Ni", "Ni", "Ni"], "positions_angstrom": [[-4.034, 4.033, 11.535], [-4.009, 8.133, 11.583], [-0.103, 0.108, 11.583], [-0.085, 4.202, 11.535], [2.048, 6.189, 11.566], [-2.047, 6.166, 11.566], [-1.925, 10.177, 11.924], [-6.294, 10.428, 11.923], [-2.062, 2.063, 9.569], [-2.055, 6.174, 9.569], [-6.172, 6.176, 9.635], [2.058, 2.064, 9.636], [0.0, 6.177, 9.52], [-4.152, 6.2, 9.614], [-4.116, 10.298, 9.792], [0.037, 2.04, 9.618], [-2.06, 4.118, 9.52], [-2.079, 8.273, 9.617], [-6.175, 8.239, 9.792], [2.082, 4.084, 9.614], [-4.118, 4.118, 7.528], [-4.118, 8.237, 7.528], [0.0, 0.0, 7.528], [0.0, 4.118, 7.528], [-2.059, 2.059, 7.528], [-2.059, 6.178, 7.528], [-6.178, 6.178, 7.528], [2.059, 2.059, 7.528], [2.059, 6.177, 5.517], [-2.059, 6.177, 5.517], [-2.059, 10.295, 5.517], [-6.177, 10.295, 5.517], [0.0, 6.177, 5.5], [-4.118, 6.177, 5.5], [-4.118, 10.296, 5.5], [0.0, 2.059, 5.5], [-2.059, 4.118, 5.5], [-2.059, 8.236, 5.5], [-6.177, 8.236, 5.5], [2.06, 4.118, 5.5], [-4.417, 12.74, 14.854], [-1.847, 10.11, 13.745], [-7.108, 15.418, 14.766], [-2.243, 14.624, 13.745], [0.39, 12.052, 14.854], [-5.169, 17.598, 14.767], [-4.611, 15.176, 14.856], [-2.016, 12.374, 14.852], [0.562, 9.611, 14.853], [-6.859, 12.912, 14.853], [-4.097, 10.335, 14.851], [-1.292, 7.74, 14.856], [-5.785, 14.098, 16.75], [-3.04, 11.35, 16.768], [-0.312, 8.626, 16.81], [-3.725, 16.156, 16.81], [-1.0, 13.428, 16.768], [1.747, 10.684, 16.75], [-3.378, 13.764, 16.868], [-0.659, 11.018, 16.866], [-6.137, 16.509, 16.83], [-5.451, 11.692, 16.866], [-2.705, 8.972, 16.868], [-8.196, 14.45, 16.83], [-4.421, 12.734, 18.814], [-1.675, 9.989, 18.814], [-7.166, 15.48, 18.814], [-2.362, 14.794, 18.814], [0.384, 12.048, 18.814], [-5.107, 17.539, 18.814], [-4.764, 15.137, 18.814], [-2.018, 12.391, 18.814], [0.727, 9.646, 18.814], [-6.823, 13.078, 18.814], [-4.077, 10.332, 18.814], [-1.332, 7.587, 18.814], [-5.793, 14.107, 20.834], [-3.048, 11.362, 20.834], [-0.302, 8.616, 20.834], [-3.734, 16.166, 20.834], [-0.989, 13.421, 20.834], [1.757, 10.675, 20.834], [-3.391, 13.764, 20.834], [-0.646, 11.019, 20.834], [-6.137, 16.51, 20.834], [-5.45, 11.705, 20.834], [-2.705, 8.959, 20.834], [-8.196, 14.45, 20.834]]}, "notes_on_the_results": {"known_limit": "The size of a negative barrier is unsure. Such a value says only that this method finds no barrier, with r²SCAN+rVV10's Fermi level above even HSE06's bulk conduction edge. On this face the value doesn't converge with the slab's thickness, as the ceramic's edge slopes right through the slab, perhaps because the film charges its tin-ended far face. ", "warnings": ["The first layer has been pulled out of shape. For 2 of its 6 Al, the nearest atom of the film's other layers is 3.43 Å away, against 2.49 Å as it was laid. Parting the film just behind that layer wasn't calculated.", "The ceramic's top, from which the height is taken, is at its highest O, and 0.27 Å above the bare face's. Of the atoms in its outer 1 Å, 2 of 4 O have risen by 0.27 Å. The rest have kept their heights within 0.1 Å.", "By PET-MAD's energies of known phases, these two would react, by 0.50 eV an atom. This is their contact before any new phase has grown."]}, "run_times": ["search of a film's placings with PET-MAD (88 atoms): 68 s on 16 vCPUs (Intel Xeon).", "r²SCAN+rVV10 relaxation of a slab, 5 runs (40 to 88 atoms): 72 to 354 s each on 16 vCPUs (AMD EPYC, Intel Xeon).", "r²SCAN+rVV10 levels of a slab (88 atoms): 78 s on 16 vCPUs (Intel Xeon)."]}